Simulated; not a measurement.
{"subject": "Diffusion of one Mo adatom on Cu(100) with a quarter monolayer of I", "series": ["Adatoms on Cu(100) with a quarter monolayer of I, in which the adatom changes", "Mo adatoms on Cu(100), with a quarter monolayer of an adsorbate, in which the adsorbate changes"], "substrate": "The cell has Cu₈₀I₄ and one adatom, in 10.07 × 10.07 Å at 90°, and is 24.6 Å high. It was cut from the fcc crystal (a = 3.561 Å in r²SCAN+rVV10), with close-packed rows along x, and its lowest 32 atoms are held. The added element's arrangement is a chosen model, p(2×2) and begun in the fourfold hollows, and wasn't compared with others, such as mixed, clustered or misfitted ones. The clean slab was relaxed in each semilocal method, also from one random shake, which found nothing lower by over 0.02 eV. No other reconstruction was tried, whatever the real face does.", "method": {"r²SCAN+rVV10": "Plane-wave PAW in the DFT code, with a cutoff of 450 eV (the middle of a smooth one), 3 × 3 k-points centred on Γ, Gaussian smearing of 0.15 eV extrapolated to zero, and a dipole correction. Spin is collinear, with a free moment. Each site and saddle is converged to 0.03 eV/Å on DFT's own forces, and each saddle's DFT curvature along its path is negative or nearly zero, unless a doubt says otherwise. Forces had an SCF tolerance of 1e-6 eV an atom, which is looser than the default. Each energy had the default, and the program's search for lower electronic states.", "PBEsol": "Converged in the same way at its own lattice constant (+0.1%), with a cutoff of 420 eV. r²SCAN+rVV10's points didn't give its barriers, so it had a search of its own, from those paths.", "RPBE": "Converged in the same way at its own lattice constant (+3.2%), with a cutoff of 420 eV. r²SCAN+rVV10's points didn't give its barriers, so it had a search of its own, from those paths.", "search": "The learned potential PET-MAD-S v1.6.0 and then PET-OMat-S v1.0.0, corrected to this case's 37 r²SCAN+rVV10 points, proposed the structures. From 10 unlike places it found 3 sites and traced 3 paths between sites. Exchange with the surface's atoms isn't covered. Every energy here is DFT's, but which sites a saddle joins, and the stability of each point in other directions, rest on that corrected potential.", "left_out": "The energies have no zero-point or thermal part, and no spin–orbit coupling. The cell is neutral, and the surface has no defects but those named."}, "known_errors": ["No measurement on a strained, capped, alloyed or partly covered metal was compared. Against 87 measured barriers on flat faces, mostly of metals, r²SCAN+rVV10's median error is 26% (0.08 eV), more often too high than too low, which misses our mark of 20%. Between cases that share an adatom or a substrate and differ by over 0.1 eV, it has the right order in 169 of 186 pairs, with a mean error of 47% of the mean difference. The measurements have errors too, and those of different laboratories sometimes differ severalfold. On the 67 that all three have, the median errors are 25% in r²SCAN+rVV10, 26% in PBEsol and 19% in RPBE.", "Against 26 measured adsorption energies of metal atoms, nearly all on metals, r²SCAN+rVV10's median error is 26% (0.53 eV; always guessing the measured median gives 15%), and it binds too strongly in 21. That misses our mark of 10%.", "A harder search from other starts, begun on another potential, was made for 24 random cases of this sort. It changed none of 31 barriers by over 0.03 eV, and 2 more had a value in only one of the searches. Rearranged structures are only met by chance, and it met one over 0.1 eV below the usual search's lowest in 1 of those cases. In one its lowest site was 1.6 eV (20%) higher.", "In 15 random cases on flat metals, two more layers with a finer k-mesh and more vacuum changed barriers by a mean of 0.01 eV (2% of their mean size) and at most 0.03 eV, and adsorption energies by a mean of 0.04 eV (1% or less of their mean size) and at most 0.14 eV. In 1 case the larger cell gave no barrier. In one more the two cells' lowest sites were unlike structures, 2.8 eV apart.", "In 11 random cases on flat metals, a wider cell changed barriers by a mean of 0.01 eV (3% of their mean size) and at most 0.07 eV, and adsorption energies by a mean of 0.04 eV (1% of their mean size) and at most 0.11 eV. In one more the two cells' lowest sites were unlike structures, 1.1 eV apart."], "meanings": "An adsorption energy is from the clean slab and the free atom, and is negative where the atom binds. A barrier for hopping is the highest saddle on the lowest route that was found from the adatom's lowest site to a copy of it, less that site's energy. A structure counts as rearranged, and not as a site, if an atom of the slab has left its place, or if the adatom lies over 2 Å below where it would touch the slab from above (by covalent radii). The capping I isn't counted in that height, so a site may lie between the caps or under them. At a site the I may have moved to the next hollow, but not off the slab.", "doubts": ["Some of these results are doubtful; see the notes after them."], "energies_eV": {"barrier for hopping, in the easiest direction": {"r²SCAN+rVV10": 0.517, "RPBE": 0.257}, "adsorption energy": {"r²SCAN+rVV10": -3.048, "PBEsol": -3.852, "RPBE": -2.771}}, "not_found": ["PBEsol has no barrier for hopping in the easiest direction, as it didn't converge on a saddle at the top of the path."], "agreement_between_methods": ["The barrier for hopping spans 0.260 eV among these 2 methods, or 67% of their mean size.", "The adsorption energy spans 1.081 eV among these 3 methods, or 34% of their mean size.", "They agree on the sign of each energy that more than one of them gives."], "rates_per_second": {"about": "At 25, 100, 250 and 400 °C, for crossing one copy of that saddle from the site that its barrier counts from, by transition-state theory with no tunnelling or recrossing. Every method takes r²SCAN+rVV10's prefactors, which treat the adatom alone, on a held slab, as a quantum harmonic oscillator. The prefactors haven't been checked against measurements, and an error of 0.1 eV in a barrier changes a rate 49-fold at 25 °C and 5.6-fold at 400 °C.", "hopping, in the easiest direction": {"prefactor": "3.8e12, 3.8e12, 3.8e12, 3.7e12 (from vibrations of 3.3, 4.4 and 4.4 THz at the site, and 3.8 and 4.4 THz across the saddle)", "r²SCAN+rVV10": "6.9e3, 3.9e5, 3.9e7, 5.0e8", "RPBE": "1.7e8, 1.3e9, 1.3e10, 4.5e10", "fastest_over_slowest": "2.5e4, 3.2e3, 3.2e2, 88"}}, "routes_in_r²SCAN+rVV10": {"barrier for hopping, in the easiest direction": "Routes of this height span the whole plane. On the corrected potential one of them has 3 moves, of 0.0, 2.5 and 2.5 Å, and advances by (0.0, -5.0) Å. A move of under 0.3 Å is the surface's own rearrangement, such as a dimer's flip."}, "sites_and_saddles_in_r²SCAN+rVV10": {"lowest site": {"nearest_neighbours_A": "4 Cu at 2.73, 4 I at 2.87", "height_over_the_clean_slab's_outermost_atom_A": -0.01, "most_displaced_atom_of_the_slab": "I, by 0.80 Å", "adatom's_Bader_charge_e": 0.87, "adatom's_Hirshfeld_moment_muB": 2.71, "cell's_moment_muB": 3.07, "change_in_the_work_function_eV": -0.09, "atoms_around_the_adatom_A": "Mo 0.00 0.00 0.00; Cu -1.25 -1.26 -2.07; Cu -1.26 1.25 -2.07; Cu 1.26 -1.25 -2.07; Cu 1.25 1.26 -2.07; I 1.91 -2.11 0.34; I 2.11 1.91 0.34; I -1.92 2.11 0.34; I -2.11 -1.92 0.33; Cu 0.00 0.00 -3.78"}, "saddle of the hop": {"energy_over_the_lowest_site_eV": 0.517, "nearest_neighbours_A": "1 Cu at 2.49, 1 Cu at 2.74, 1 I at 2.79, 1 I at 2.81", "height_over_the_clean_slab's_outermost_atom_A": 0.1, "most_displaced_atom_of_the_slab": "I, by 1.28 Å, with its neighbours 1 Cu at 2.65, 1 Mo at 2.79 Å", "adatom's_Bader_charge_e": 0.68, "adatom's_Hirshfeld_moment_muB": 3.6, "cell's_moment_muB": 3.98, "change_in_the_work_function_eV": -0.06, "adatom's_rough_share_of_the_motion_along_the_path": 0.74, "atoms_around_the_adatom_A": "Mo 0.00 0.00 0.00; Cu 0.84 -0.37 -2.32; Cu -1.65 -0.35 -2.16; I 2.67 -0.62 0.50; I -2.69 -0.76 0.30; Cu 0.82 2.10 -2.06; Cu -1.66 2.16 -2.08; Cu 0.82 -2.83 -2.19; Cu 3.34 -0.33 -2.06; Cu -1.68 -2.85 -2.17; Cu -0.44 0.97 -3.89; I 2.07 3.53 -0.07"}, "other site 1": {"energy_over_the_lowest_site_eV": 0.004, "place": "a fourfold hollow", "nearest_neighbours_A": "2 Cu at 2.67, 2 Cu at 2.68, 2 I at 2.81", "height_over_the_clean_slab's_outermost_atom_A": -0.08, "most_displaced_atom_of_the_slab": "I, by 0.43 Å", "adatom's_Bader_charge_e": 0.61, "adatom's_Hirshfeld_moment_muB": 3.42, "cell's_moment_muB": 3.88, "change_in_the_work_function_eV": -0.19, "atoms_around_the_adatom_A": "Mo 0.00 0.00 0.00; Cu -1.22 -1.28 -2.00; Cu -1.22 1.28 -2.00; Cu 1.25 -1.28 -2.00; Cu 1.25 1.28 -2.00; I -2.78 0.00 0.40; I 2.78 0.01 0.40; Cu 0.01 0.00 -3.75"}}, "in_the_other_searches": {"PBEsol": {"lowest site": {"nearest_neighbours_A": "4 Cu at 2.65, 4 I at 2.82", "size_of_the_adatom's_moment_muB": 1.82}}, "RPBE": {"lowest site": {"nearest_neighbours_A": "4 Cu at 2.78, 4 I at 2.86", "size_of_the_adatom's_moment_muB": 2.49}, "saddle of the easiest hop": {"nearest_neighbours_A": "1 Cu at 2.46, 2 I at 2.80, 1 Cu at 2.84, 1 I at 2.87, 1 Cu at 2.91", "size_of_the_adatom's_moment_muB": 2.73}}}, "clean_surface": {"work_function_eV": {"r²SCAN+rVV10": 4.48, "PBEsol": 4.35, "RPBE": 4.41}}, "free_atom": {"moment_muB": {"r²SCAN+rVV10": 6.0, "PBEsol": 6.0, "RPBE": 6.0}}, "notes_on_the_results": {"doubts": ["The separate search in RPBE gave a lower barrier for hopping in the easiest direction. Its saddle isn't quite r²SCAN+rVV10's, so the difference may be a missed path's, and not the functional's."]}, "run_times": ["r²SCAN+rVV10 relaxation of a bulk metal in the DFT code (1 atoms): 8 s on 8 vCPUs (AMD EPYC).", "r²SCAN+rVV10 relaxation of a clean slab (84 atoms): 448 s on 16 vCPUs (AMD EPYC).", "search for sites and paths on the learned potential PET-MAD-S v1.6.0 (85 atoms): 468 s on 8 vCPUs (AMD EPYC).", "r²SCAN+rVV10 single points that steer the search in the DFT code, 12 runs (85 atoms): 135 to 477 s each on 16 vCPUs (AMD EPYC, AMD EPYC 9755, Intel Xeon).", "search for sites and paths on the learned potential PET-OMat-S v1.0.0, corrected to the DFT points so far, 14 runs (85 atoms): 130 to 917 s each on 8 vCPUs (AMD EPYC, Intel Xeon).", "r²SCAN+rVV10 points that settle a minimum, and its search for lower states, in the DFT code, 3 runs (85 atoms): 388 to 977 s each on 16 vCPUs (AMD EPYC, AMD EPYC 9755).", "r²SCAN+rVV10 points that settle a saddle, and its search for lower states, in the DFT code, 2 runs (85 atoms): 1,789 to 2,258 s each on 16 vCPUs (Intel Xeon).", "search for sites and paths on the learned potential PET-OMat-S v1.0.0, corrected to the DFT points so far (85 atoms): 150 s on 16 vCPUs (Intel Xeon).", "r²SCAN+rVV10 single point of a clean slab, with the search for lower states, in the DFT code (84 atoms): 641 s on 16 vCPUs (AMD EPYC).", "r²SCAN+rVV10 states of a free atom in the DFT code (1 atoms): 25 s on 8 vCPUs (AMD EPYC).", "r²SCAN+rVV10 single points for the adatom's vibrations in the DFT code, 2 runs (85 atoms): 749 to 1,144 s each on 16 vCPUs (Intel Xeon).", "PBEsol relaxation of a bulk metal in the DFT code (1 atoms): 7 s on 8 vCPUs (AMD EPYC).", "PBEsol relaxation of a clean slab, 2 runs (84 atoms): 28 to 362 s each on 16 vCPUs (AMD EPYC).", "PBEsol single point of a clean slab, with the search for lower states, in the DFT code (84 atoms): 320 s on 16 vCPUs (AMD EPYC).", "PBEsol states of a free atom in the DFT code (1 atoms): 10 s on 8 vCPUs (AMD EPYC).", "PBEsol points that settle a minimum, and its search for lower states, in the DFT code, 3 runs (85 atoms): 283 to 648 s each on 16 vCPUs (AMD EPYC, Intel Xeon).", "PBEsol points that settle a saddle, and its search for lower states, in the DFT code, 5 runs (85 atoms): 213 to 665 s each on 16 vCPUs (AMD EPYC, AMD EPYC 9755, Intel Xeon).", "PBEsol single points that steer the search in the DFT code, 4 runs (85 atoms): 121 to 334 s each on 16 vCPUs (AMD EPYC, Intel Xeon).", "RPBE relaxation of a bulk metal in the DFT code (1 atoms): 6 s on 8 vCPUs (AMD EPYC).", "RPBE relaxation of a clean slab, 2 runs (84 atoms): 30 to 479 s each on 16 vCPUs (AMD EPYC).", "RPBE single point of a clean slab, with the search for lower states, in the DFT code (84 atoms): 320 s on 16 vCPUs (AMD EPYC).", "RPBE states of a free atom in the DFT code (1 atoms): 9 s on 8 vCPUs (AMD EPYC).", "RPBE points that settle a minimum, and its search for lower states, in the DFT code, 6 runs (85 atoms): 331 to 1,473 s each on 16 vCPUs (AMD EPYC, AMD EPYC 9755, AMD EPYC 9R45, Intel Xeon).", "RPBE points that settle a saddle, and its search for lower states, in the DFT code, 7 runs (85 atoms): 269 to 2,272 s each on 16 vCPUs (AMD EPYC, AMD EPYC 9755, AMD EPYC 9R45, Intel Xeon, Intel Xeon 6975P-C).", "RPBE single points that steer the search in the DFT code, 16 runs (85 atoms): 94 to 418 s each on 16 vCPUs (AMD EPYC, AMD EPYC 9755, AMD EPYC 9R45, Intel Xeon)."]}